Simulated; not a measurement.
{"property": "migration barrier, by several methods", "host": "SnO2", "host_structure": "rutile", "defect": "interstitial F", "charge": -1, "unpaired_electrons": 0, "definition": "The highest point of the lowest path that was found on which the guest can travel without end in at least one direction, counted from the defect's lowest form (a form is a relaxed local minimum), at a fixed charge and spin. As for diffusion in equilibrium, the path needn't pass through that form, though a guest that starts there has to get out of it first. The guest may take a host atom's site while that atom stays beside it (within 3.3 Å for the lowest form, unless the path has a lower one, and about 4.7 Å on the way, or 0.3 Å more in the larger cell). It leaves out the energy to form the defect, and any trapping at others. That path is r²SCAN's, for travel along [0 0 1]. A rough first look in r²SCAN tried the charges +1 and −1. This one was taken as the lowest of those over part of the gap. It needn't be the stable one at a given Fermi level.", "in_every_method": "The structures are r²SCAN's, in fixed supercells on the host's r²SCAN lattice, and the other methods' values are at those. A method shares the doubts of those that it builds on. There is no zero-point, thermal or spin–orbit term, and the two functionals have no added dispersion term. The values are for supercells with no spin polarisation, and a state with opposite moments on two parts of the defect can be lower. A charged cell has a uniform background, and no correction, which would nearly cancel in a barrier.", "check_against_measurements": "The only measured barriers of interstitials in oxides were of H, Li and He in TiO₂, SnO₂ and In₂O₃. The methods agreed far better with each other than with those. The search can miss a lower form or path, which no later method would mend, and a measured barrier can include trapping or be along a harder direction.", "methods": [{"method": "r²SCAN", "program": "dft", "how": "Plane-wave PAW DFT, on the host's r²SCAN lattice, with the supercell fixed and all atoms free. Forms were relaxed from many starts and joined by climbing-image elastic bands, in r²SCAN at 420 eV, in 72 sites with one mean-value k-point. The search then went on from its low forms and hops in 270 sites with one mean-value k-point. In all it took 46 relaxations and 32 bands in r²SCAN. r²SCAN's barrier is from single points on the deciding structures, at 520 eV with 2×2×2 k-points. Those runs were made earlier, and aren't among the times below.", "known_error": "It missed 5 measured barriers in oxides by 0.42 eV on average (at worst 1.16 too low).", "barrier_eV": 0.09}, {"method": "HSE06", "program": "dft", "how": "r²SCAN's value, plus the change from r²SCAN to HSE06 in self-consistent single points, in 72 sites at 520 eV with one mean-value k-point.", "known_error": "It missed 5 measured barriers in oxides by 0.44 eV on average (at worst 1.17 too low).", "barrier_eV": 0.07}, {"method": "RPA+ on r²SCAN's orbitals", "program": "dft", "how": "r²SCAN's value, plus the change from r²SCAN to exact exchange with random-phase correlation and a local short-range correction, evaluated once on r²SCAN's orbitals. That is for the whole cell of 72 sites at 500 eV, without the cores' correlation, at the one k-point (½, ½, 0).", "known_error": "It missed 5 measured barriers in oxides by 0.47 eV on average (at worst 1.16 too low). Another k-point moved its change by up to 0.24 eV in a test with a small gap, and by 0.03 or less in four others.", "barrier_eV": 0.08, "each_run_with_its_scf": ["21.8 minutes on 32 vCPUs, with 20 GiB", "15.2 minutes on 32 vCPUs, with 20 GiB"]}, {"method": "RPA+ on HSE06's orbitals", "program": "dft", "how": "HSE06's value, plus the change from HSE06 to exact exchange with random-phase correlation and a local short-range correction, evaluated once on HSE06's orbitals. That is for the whole cell of 72 sites at 500 eV, without the cores' correlation, at the one k-point (½, ½, 0).", "known_error": "It missed 5 measured barriers in oxides by 0.47 eV on average (at worst 1.16 too low). Other k-points moved its change by up to 0.05 eV in five hops in Si and Ge.", "barrier_eV": 0.08, "each_run_with_its_scf": ["18.6 minutes on 32 vCPUs, with 28 GiB", "18.0 minutes on 32 vCPUs, with 28 GiB"]}, {"method": "CCSD(T) embedded in RPA+", "program": "dft", "how": "The value in RPA+ on HSE06's orbitals, plus the change when coupled cluster with singles, doubles and perturbative triples replaces it for 70 electrons on and around 1 F, 3 Sn and 4 O, in the same cell and at the same k-point. It keeps about 8 to 11 virtual natural orbitals for each occupied one, with an MP2 correction for more. The rest of the crystal stays in RPA+.", "known_error": "It missed 5 measured barriers in oxides by 0.46 eV on average (at worst 1.13 too low). A larger region or more virtual orbitals moved it by up to 0.03 eV in five simple closed-shell hops.", "barrier_eV": 0.09, "each_run_with_its_scf_and_rpa": ["80.0 minutes on 32 vCPUs, with 37 GiB", "61.0 minutes on 32 vCPUs, with 37 GiB"]}], "warnings_in_those_runs": {"correlation_precision": "With these settings, the correlated method runs partly below double precision."}, "structures": {"about": "r²SCAN's places in the smaller cell, in Å, of the atoms near the change, at the minimum and then at the saddle, where like atoms are paired by nearness. The saddle needn't lie beside the minimum, so the arrows needn't show a single hop, and an atom's periodic image may be nearer to the guest than the place that is shown. A star marks CCSD(T)'s region.", "unit_cell_ang": [[4.76, 0.0, 0.0], [0.0, 4.76, 0.0], [0.0, 0.0, 3.2]], "supercell_ang": [[9.52, 0.0, 0.0], [0.0, 9.52, 0.0], [4.76, 4.76, 9.601]], "atoms": ["F* 0.00 0.00 0.00 → -0.03 0.07 0.74", "Sn* 2.16 0.14 0.69 → 2.12 0.17 0.74", "O* -1.39 -1.64 0.83 → -1.41 -1.72 0.74", "O* 1.73 -1.11 -0.98 → 1.44 -0.89 -0.93", "Sn* -0.11 -2.13 -0.82 → -0.14 -2.23 -0.85", "O* 1.04 1.92 0.80 → 1.13 2.05 0.74", "Sn* -2.47 0.13 0.73 → -2.40 0.13 0.74", "O* -1.80 1.28 -0.89 → -1.62 1.15 -0.89", "O 1.28 -0.76 2.33 → 1.44 -0.89 2.42", "O -1.53 1.06 2.32 → -1.62 1.15 2.37", "Sn -0.12 2.51 -0.83 → -0.10 2.57 -0.85", "Sn -0.17 -2.25 2.36 → -0.14 -2.23 2.33", "O -1.03 -1.24 -2.43 → -1.06 -1.28 -2.44", "Sn -0.11 2.58 2.35 → -0.10 2.57 2.33", "O 0.78 1.56 -2.43 → 0.82 1.60 -2.43"]}, "run_times": ["r²SCAN single point, in the DFT code, 2 runs (73 atoms): 11 s each on 16 vCPUs (AMD EPYC).", "HSE06 single point, in the DFT code, 2 runs (73 atoms): 36 s each on 16 vCPUs (AMD EPYC).", "RPA+ single point on r²SCAN's orbitals, in the DFT code, 2 runs (73 atoms): 911 to 1,309 s each on 32 vCPUs (AMD EPYC, Intel Xeon).", "RPA+ single point on HSE06's orbitals, in the DFT code, 2 runs (73 atoms): 1,083 to 1,117 s each on 32 vCPUs (AMD EPYC).", "CCSD(T) within RPA+ single point on HSE06's orbitals, in the DFT code, 2 runs (73 atoms): 3,659 to 4,802 s each on 32 vCPUs (AMD EPYC)."]}